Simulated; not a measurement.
{"formula": "Ti3AlC2", "space_group": "P6_3/mmc", "property": "the optical frequencies, with the atoms that move in each", "method": {"name": "lattice dynamics at Γ, starting from the crystal as relaxed in OFR2", "program": "VASP 6.6.1", "run_in": "OFR2", "as_run": ["VASP calculated the vibrations at Γ from displacements in OFR2, for the relaxed crystal."], "in_general": "The harmonic frequencies at the zone centre of the primitive cell are calculated in the ground state's own method and magnetic order, for a metal or an insulator. They leave out the longitudinal shift, anharmonicity and the rest of the zone, so they can't show that a crystal is stable. Against 15 or more crystals' measurements, r²SCAN's and HSE06's highest frequency was typically 2 or 3% off, more if soft. Our DFT code gives the force constants, or VASP the forces on displaced atoms, from which our own scripts take them. The scripts impose the crystal's symmetry and the acoustic sum rule, and find the modes."}, "notes": ["VASP calculated the vibrations at Γ from displacements in OFR2, for the relaxed crystal."], "structure": {"cell": {"a": 3.062, "c": 18.557}, "sites": [["Ti", "2a", 0, 0, 0], ["Ti", "4f", "1/3", "2/3", 0.1275], ["Al", "2b", 0, 0, 0.25], ["C", "4f", "1/3", "2/3", 0.5695]], "relaxed_in": "OFR2", "starting_structure": "a calculated one from the Materials Project"}, "values": {"lowest_optical_vibration_at_Γ_in_cm⁻¹": 77, "highest_vibration_at_Γ_without_the_longitudinal_shift_in_cm⁻¹": 667}, "notes_on_the_results": {"notes": ["Optical vibrations at Γ in cm⁻¹, each with the element that has the largest share of its kinetic energy: 77 (×2, 86% Ti), 118 (87% Ti), 128 (×2, 62% Al), 170 (×2, 84% Al), 184 (×2, 92% Ti), 200 (51% Ti), 203 (×2, 57% Ti), 274 (93% Ti), 281 (×2, 100% Ti), 281 (×2, 98% Ti), 291 (75% Al), 345 (55% Al), 398 (97% Ti), 413 (86% Ti), 550 (84% C), 560 (84% C), 628 (×2, 92% C), 629 (×2, 92% C), 630 (×2, 85% C), 631 (×2, 86% C), 664 (93% C), 667 (93% C).", "Each element's frequency in cm⁻¹, if one of its atoms moved in every primitive cell, all in step, with the other atoms held, as a root mean square over sites and directions: Ti 283, Al 212 and C 591. That leaves out the forces between an atom and its own copies, the nearest 3.1 Å away, so an atom that moved alone could be far faster. The root mean square of all the frequencies at Γ, with the three acoustic ones as zero, is 405 cm⁻¹."]}, "run_times": {"this_calculation": ["VASP, OFR2 forces in one displaced cell for Γ phonons, 10 runs (12 atoms, 768 k-points): 6.7 to 29 min each on 16 vCPUs (AMD EPYC), summing to 3.0 h."]}}